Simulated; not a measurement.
{"formula": "Hf3NbCo8", "space_group": "R3m", "property": "relaxed structure and formation energy", "method": {"name": "r²SCAN", "program": "dft", "known_error": "On magnetic metals in our tests, it missed measured formation enthalpies by 0.08 eV per atom and volumes by 2% on average. Its competing phases and elements may have used any of our builds. Put on one zero, their energies agreed within 0.13 meV per atom in nine of ten, but about one magnetic run in fifty ended in another state."}, "notes": ["A learned potential took the relaxation's first steps, and DFT finished it. No distortion of lower symmetry was looked for, except any that an order of spins or orbitals brings, so the crystal may be unstable against one.", "The values with spin–orbit coupling rest on a further run, with no atom moved and the spins started along c. All the others leave it out.", "The hull is built from a list of measured and predicted phases of these elements, in the same method. Most of those were relaxed by a learned potential and then loosely by DFT, which in a few left the potential's cell as it was.", "In our tests the cohesive energies of 22 transition metals missed by 0.4 eV per atom on average, and a compound carries its elements' errors in proportion.", "The states at the Fermi level are averaged over about 0.1 eV.", "A label such as Hf1 counts that element's sites, in the structure's order.", "The formation energy is relative to hcp Hf, bcc Nb and ferromagnetic fcc Co (lower in r²SCAN than its usual form).", "Our list of phases has no other structure of this formula, so none was compared.", "r²SCAN puts the magnetic metals Cr, Fe and Co too low in energy beside many of their compounds, so one that has been made can seem unstable, most of all where that element is among its competing phases. In our tests, the formation energies of CoSb, Co₂P, Zr₂Co, HfCo₂, FeGe, FeSi and Cr₃Si lay about 0.1 to 0.2 eV per atom above measured ones, but those of Pt's alloys with Cr or Fe (CrPt₃, FePt, FePt₃ and Fe₃Pt) lay about as far below.", "r²SCAN can give a metal moments that are too large, or that the real one lacks, and can choose the wrong order."], "values": {"formation_energy_eV_per_atom": -0.205, "energy_above_hull_meV_per_atom": 46, "cohesive_energy_eV_per_atom": 5.48, "band_gap_eV": 0.0, "states_at_fermi_level_per_eV_per_atom": 0.66, "unenhanced_sommerfeld_coefficient_mJ_per_K2_per_mol_of_atoms": 1.56, "density_g_per_cm3": 11.31, "volume_Å3_per_atom": 13.46, "magnetic_order": "ferromagnetic", "kind_of_order_is_decided_in_this_method": true, "net_moment_μB_per_formula_unit": 9.25, "formation_energy_with_spin_orbit_eV_per_atom": -0.21, "band_gap_with_spin_orbit_eV": 0.0, "states_at_fermi_level_with_spin_orbit_per_eV_per_atom": 0.66, "dimensions_of_bonding": 3, "is_polar": true, "nearest_neighbours_Å": {"Co–Co": 2.42, "Hf–Co": 2.79, "Nb–Co": 2.79}, "neighbours": {"Hf1": "12 Co (3 at 2.79, 3 at 2.84 and 6 at 2.87 Å), 3 Nb at 2.94 Å and 1 Hf at 3.01 Å", "Hf2": "12 Co (6 at 2.84, 3 at 2.85 and 3 at 2.86 Å) and 4 Hf (3 at 3.00 and 1 at 3.01 Å)", "Hf3": "12 Co (6 at 2.81, 3 at 2.86 and 3 at 2.90 Å), 1 Nb at 2.96 Å and 3 Hf at 3.00 Å", "Nb": "12 Co (3 at 2.79, 3 at 2.83 and 6 at 2.87 Å) and 4 Hf (3 at 2.94 and 1 at 2.96 Å)", "Co1": "6 Co (3 at 2.42 and 3 at 2.43 Å), 3 Nb at 2.83 Å and 3 Hf at 2.84 Å [icosahedron]", "Co2": "6 Co at 2.43 Å and 6 Hf (3 at 2.85 and 3 at 2.86 Å) [icosahedron]", "Co3": "6 Co (1 at 2.42 and 5 at 2.43 Å), 4 Hf (1 at 2.79, 2 at 2.81 and 1 at 2.86 Å) and 2 Nb at 2.87 Å [icosahedron]", "Co4": "6 Co at 2.43 Å, 1 Nb at 2.79 Å and 5 Hf (2 at 2.84, 2 at 2.87 and 1 at 2.90 Å) [icosahedron]"}, "lowest_mixture_of_other_formulas": [{"formula": "Hf6Co23", "space_group": "Fm-3m", "share_of_atoms": 0.569, "formation_energy_eV_per_atom": -0.211, "structure_is_from": "the Materials Project"}, {"formula": "HfCo", "space_group": "Pm-3m", "share_of_atoms": 0.265, "formation_energy_eV_per_atom": -0.412, "structure_is_from": "the Materials Project"}, {"formula": "NbCo", "space_group": "Pm-3m", "share_of_atoms": 0.167, "formation_energy_eV_per_atom": -0.127, "structure_is_from": "the Materials Project"}], "energy_above_that_mixture_meV_per_atom": 46}, "structure": {"cell": {"a": 4.853, "c": 23.754}, "sites": [["Hf", "3a", 0, 0, 0], ["Hf", "3a", 0, 0, 0.1268], ["Hf", "3a", 0, 0, 0.5051], ["Nb", "3a", 0, 0, 0.6298], ["Co", "3a", 0, 0, 0.3145], ["Co", "3a", 0, 0, 0.8149], ["Co", "9b", 0.1667, 0.8333, 0.8983], ["Co", "9b", 0.1667, 0.8333, 0.3981]], "relaxed_in": "r²SCAN", "before_relaxation": {"source": "a calculated one from the Alexandria database", "space_group": "R3m", "cell": {"a": 4.833, "c": 23.713}, "sites": [["Hf", "3a", 0, 0, 0], ["Hf", "3a", 0, 0, 0.1266], ["Hf", "3a", 0, 0, 0.5038], ["Nb", "3a", 0, 0, 0.6271], ["Co", "3a", 0, 0, 0.3145], ["Co", "3a", 0, 0, 0.8143], ["Co", "9b", 0.166, 0.834, 0.8983], ["Co", "9b", 0.1665, 0.8335, 0.397]]}}, "notes_on_the_results": {"notes": ["The relaxed crystal is itself among the listed phases, one from Alexandria."]}, "run_times": {"relaxation_and_ground_state": ["The learned potential PET-OMat, first guess at the structure, which DFT may not use (12 atoms): 12 s on 4 vCPUs (Intel Xeon).", "r²SCAN single point, 5 runs (spin-polarised): from 38 s (12 atoms, 64 k-points) to 3.7 min (24 atoms, 128 k-points, light settings) on 4 vCPUs, summing to 9.0 min.", "r²SCAN relaxation (12 atoms, 256 k-points, spin-polarised, 6 steps): 29 s on 16 vCPUs (AMD EPYC).", "r²SCAN single point, 9 runs (12 atoms, 242 k-points, light settings): from 21 s to 2.2 min (spin-polarised) on 4 vCPUs (Intel Xeon), summing to 8.9 min.", "r²SCAN single point, 15 runs (spin-polarised): from 20 s (24 atoms, 121 k-points, light settings) to 1.9 min (24 atoms, 392 k-points) on 16 vCPUs (Intel Xeon), summing to 14 min.", "r²SCAN relaxation, 4 runs (spin-polarised): from 30 s (12 atoms, 256 k-points, 8 steps) to 2.1 min (12 atoms, 256 k-points, 9 steps) on 16 vCPUs, summing to 5.7 min.", "r²SCAN single point with band energies (12 atoms, 784 k-points, bands at 154 k-points, spin-polarised): 56 s on 16 vCPUs (AMD EPYC).", "r²SCAN single point with density of states (12 atoms, 108 k-points, 864-point k-mesh for the density of states, spin-polarised): 40 s on 4 vCPUs (Intel Xeon 6975P-C).", "r²SCAN+SOC single point with density of states (12 atoms, 108 k-points, 864-point k-mesh for the density of states): 4.4 min on 16 vCPUs (AMD EPYC).", "Together these used 8.2 vCPU-hours."]}}